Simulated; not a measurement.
{"conductor": "Ag (fcc)", "boundary": "Σ5 (430)/(100)[001] asymmetric tilt boundary", "disorientation_deg": 36.9, "series": ["The resistance of grain boundaries in Ag (fcc): the misorientation of the (310) twin, on other planes through [001]", "The resistance of the Σ5 (430)/(100)[001] asymmetric tilt boundary in cubic conductors"], "method": "Landauer transmission at zero bias between two semi-infinite perfect crystals, from plane-wave PAW DFT in our DFT code, in r²SCAN, PBEsol and LAK (the meta-GGA of Lebeda, Aschebrock and Kümmel), all on one structure. The junction's potential comes from a slab of 241 atoms, with about 15 Å or more of each crystal, k-points that span 38 Å or more, a Gaussian smearing of 0.1 eV and no search for lower electronic states. Each crystal's potential comes from a bulk run of its own. The plane waves fade out smoothly around 420 eV in r²SCAN, 330 eV in PBEsol and 570 eV in LAK. The conductance per area, G, is averaged over the electrons' energies at 300 K, with the atoms at rest, and is summed over 624 inequivalent k-points in r²SCAN, which the program refined. With G₁ and G₂ the perfect crystals' ballistic conductances, the specific resistance is 1/G − (1/G₁ + 1/G₂)/2, a formula that takes the arriving electrons' directions to be randomised. 1 fΩ m² is 10⁻¹⁵ Ω m². In r²SCAN, PBEsol and LAK we left out the program's second self-consistent run, at 300 K and on refined k-points.", "structure_found_by": "The clean boundary is flat, ordered and at 0 K. 4,066 trials on interatomic potentials, ranked by the learned potential PET-MAD, proposed its forms. r²SCAN relaxed the best in a periodic bicrystal, whose boundaries are about 14 Å apart, and this is the lowest that ended soundly, or the simplest that ties with it. It was then set between two perfect crystals at r²SCAN's lattice, which were held at the offset of that bicrystal's grains, and r²SCAN relaxed the 20 Å between them again, in a slab with about 7 Å or more of each.", "tests": "On 15 ordered grain boundaries in 11 conductors, 25 Å of each crystal in the slab changed the resistance by at most 0.5%. Relaxing a region about 10 Å thicker around each of those boundaries changed its resistance by at most 2%. As a second code, SIESTA with TBtrans repeated 200 of our smaller ordered boundaries in PBEsol, on the same structures and by the same formula. Of those, 95 had a guest, and 183 were drawn at random. It gave no result on 2 more. Our DFT code's whole resistance differed from SIESTA's by a median 1.3%, and by at most 20%.", "lab_check": "This method missed its lab check. As a share of what measured polycrystals show for each boundary crossed, which is itself uncertain by up to twofold, the median resistance of clean coincidence boundaries was about 90% in Al, 20% in Cu and 20% in Ni. Against less certain measurements it was about 50% in Au and 80% in Mo. Aluminium's coherent twin resisted 9 times as much as in its one measurement, in each of two programs. Earlier studies by this method missed too, as real boundaries in bulk metals resisted more than the calculated ones.", "results": {"r²SCAN": {"specific_resistance_fOhm_m2": 0.209, "conductance_per_fOhm_m2": 0.7424, "perfect_crystal's_ballistic_conductance_per_fOhm_m2": {"lower grain": 0.903, "upper grain": 0.856}, "percent_of_channels_reflected": {"lower grain": 17.8, "upper grain": 13.3}, "percent_that_must_reflect_for_want_of_a_channel_at_the_same_wavevector_of_this_cell": {"lower grain": 6.0, "upper grain": 1.0}, "program's_estimate_of_the_k_sum's_error_in_the_conductance_percent": 0.4}, "PBEsol": {"specific_resistance_fOhm_m2": 0.225, "conductance_per_fOhm_m2": 0.7312, "perfect_crystal's_ballistic_conductance_per_fOhm_m2": {"lower grain": 0.899, "upper grain": 0.852}, "percent_of_channels_reflected": {"lower grain": 18.7, "upper grain": 14.1}, "percent_that_must_reflect_for_want_of_a_channel_at_the_same_wavevector_of_this_cell": {"lower grain": 6.0, "upper grain": 1.0}, "program's_estimate_of_the_k_sum's_error_in_the_conductance_percent": 0.4}, "LAK": {"specific_resistance_fOhm_m2": 0.199, "conductance_per_fOhm_m2": 0.7481, "perfect_crystal's_ballistic_conductance_per_fOhm_m2": {"lower grain": 0.903, "upper grain": 0.856}, "percent_of_channels_reflected": {"lower grain": 17.2, "upper grain": 12.6}, "percent_that_must_reflect_for_want_of_a_channel_at_the_same_wavevector_of_this_cell": {"lower grain": 6.0, "upper grain": 1.0}, "program's_estimate_of_the_k_sum's_error_in_the_conductance_percent": 0.4}}, "range_across_methods_as_percent_of_their_mean": 12.1, "resistivity_that_one_such_boundary_across_a_line_every_10_nm_would_add_uOhm_cm": {"r²SCAN": 2.09, "PBEsol": 2.25, "LAK": 1.99}, "copper_calculated_likewise": {"boundary": "Σ5 (430)/(100)[001] asymmetric tilt boundary", "specific_resistance_fOhm_m2": {"r²SCAN": 0.213, "PBEsol": 0.213, "LAK": 0.219}, "this_boundary's_over_that": {"r²SCAN": 0.98, "PBEsol": 1.1, "LAK": 0.91}}, "the_boundary": {"about": "In r²SCAN, for the clean boundary in the periodic bicrystal. A bond joins atoms within 3.5 Å. An atom is disturbed if its neighbours lie, as a root mean square, over a tenth of the shortest bond from their places in either grain.", "lattice_constants_A": [4.105, 4.105, 4.105], "energy_J_m2": 0.549, "excess_volume_A3_per_A2": 0.38, "repeat's_area_A2": 84.3, "the_boundary's_plane_is": "no mirror or glide plane", "disturbed_atoms_per_nm2": 30.9, "net_bonds_missing_per_nm2": 17.8, "shortest_distances_A": {"bicrystal": {"Ag–Ag": 2.67}, "bulk": {"Ag–Ag": 2.9}}}, "its_electrons": {"method": "r²SCAN", "percent_reflected_at_0.15_eV_below_the_Fermi_level_at_it_and_0.15_eV_above": [14, 16, 17], "least_and_most_Bader_charge_e": {"between_the_crystals": {"Ag": [-0.05, 0.04]}, "in_the_lower_crystal": {"Ag": 0.0}}}, "structure": {"repeat_in_the_plane_A": [[8.2101, 0.0, 0.0], [-2.0525, 10.2626, 0.0]], "lower_crystal": {"fills_the_heights_below_A": 5.333, "vectors_A": [[-4.105, 0.0, 0.0], [2.0525, -10.2626, 0.0], [0.0, 2.8735, 0.4105]], "atoms_A": [["Ag", 0.0, 8.826, 8.002]]}, "atoms_between_A": [["Ag", 6.157, 1.849, 5.544], ["Ag", 2.053, 1.852, 5.542], ["Ag", 6.157, 4.717, 5.956], ["Ag", 2.055, 4.718, 5.956], ["Ag", 6.162, 7.588, 6.352], ["Ag", 2.05, 7.589, 6.352], ["Ag", 0.005, 0.207, 6.76], ["Ag", 4.103, 0.208, 6.759], ["Ag", 0.0, 3.074, 7.189], ["Ag", 4.107, 3.078, 7.194], ["Ag", 0.001, 5.936, 7.595], ["Ag", 4.108, 5.945, 7.601], ["Ag", 0.002, 8.821, 7.998], ["Ag", 4.106, 8.824, 7.97], ["Ag", 6.158, 1.437, 8.419], ["Ag", 2.056, 1.445, 8.419], ["Ag", 2.052, 4.303, 8.839], ["Ag", 6.162, 4.297, 8.842], ["Ag", 2.036, 7.171, 9.21], ["Ag", 6.177, 7.171, 9.21], ["Ag", 6.174, 10.061, 9.606], ["Ag", 2.04, 10.062, 9.608], ["Ag", 0.009, 2.656, 10.085], ["Ag", 4.103, 2.657, 10.095], ["Ag", 4.109, 5.506, 10.484], ["Ag", 0.002, 5.515, 10.511], ["Ag", 4.105, 8.412, 10.779], ["Ag", 0.006, 8.396, 10.924], ["Ag", 6.156, 1.07, 11.303], ["Ag", 2.061, 1.039, 11.329], ["Ag", 2.048, 3.9, 11.714], ["Ag", 6.172, 3.902, 11.719], ["Ag", 6.151, 6.717, 12.033], ["Ag", 2.065, 6.712, 12.034], ["Ag", 6.131, 9.672, 12.402], ["Ag", 2.083, 9.683, 12.413], ["Ag", 0.028, 2.218, 13.026], ["Ag", 4.081, 2.23, 13.078], ["Ag", 4.118, 5.194, 13.545], ["Ag", 4.102, 7.988, 13.559], ["Ag", -0.009, 5.428, 13.663], ["Ag", 6.169, 0.475, 14.163], ["Ag", 2.048, 0.253, 14.16], ["Ag", 1.444, 7.898, 14.418], ["Ag", -1.454, 7.902, 14.425], ["Ag", 6.209, 3.535, 14.447], ["Ag", 2.006, 3.574, 14.453], ["Ag", 2.08, 10.029, 16.225], ["Ag", 6.155, 5.846, 16.22], ["Ag", 6.141, 10.03, 16.236], ["Ag", 2.065, 5.858, 16.229], ["Ag", 4.111, 7.951, 16.297], ["Ag", 4.107, 3.806, 16.3], ["Ag", 0.006, 3.825, 16.365], ["Ag", 2.056, 1.739, 16.49], ["Ag", 6.163, 1.78, 16.549], ["Ag", 0.002, 7.972, 16.665], ["Ag", 4.107, 5.878, 18.347], ["Ag", 2.073, 3.853, 18.397], ["Ag", 4.11, 9.964, 18.411], ["Ag", 2.124, 7.923, 18.418], ["Ag", 6.148, 3.875, 18.417], ["Ag", 6.097, 7.918, 18.42], ["Ag", 0.008, 5.847, 18.429], ["Ag", 4.105, 1.772, 18.461], ["Ag", 0.01, 1.777, 18.468], ["Ag", 0.005, 10.02, 18.485], ["Ag", 0.006, 7.924, 20.448], ["Ag", 4.111, 3.844, 20.476], ["Ag", 2.068, 5.876, 20.472], ["Ag", 0.005, 3.834, 20.482], ["Ag", 6.16, 1.781, 20.481], ["Ag", 6.154, 5.883, 20.479], ["Ag", 4.109, 7.922, 20.492], ["Ag", 2.069, 9.975, 20.491], ["Ag", 6.151, 9.976, 20.49], ["Ag", 2.061, 1.795, 20.502], ["Ag", 0.006, 5.883, 22.528], ["Ag", 6.163, 3.828, 22.535], ["Ag", 2.052, 7.924, 22.535], ["Ag", 0.006, 9.979, 22.527], ["Ag", 4.113, 1.777, 22.537], ["Ag", 6.17, 7.928, 22.536], ["Ag", 4.11, 9.983, 22.54], ["Ag", 0.004, 1.775, 22.537], ["Ag", 4.111, 5.879, 22.541], ["Ag", 2.058, 3.832, 22.54], ["Ag", 6.165, 5.876, 24.591], ["Ag", 0.005, 3.825, 24.589], ["Ag", 2.058, 1.77, 24.589], ["Ag", 2.057, 9.98, 24.587], ["Ag", 4.111, 7.929, 24.591], ["Ag", 4.112, 3.824, 24.591], ["Ag", 6.164, 1.772, 24.592], ["Ag", 6.165, 9.981, 24.587], ["Ag", 0.006, 7.929, 24.592], ["Ag", 2.057, 5.877, 24.593]], "upper_crystal": {"fills_the_heights_above_A": 25.622, "vectors_A": [[-2.0525, -2.0525, 0.0], [2.0525, -2.0525, 0.0], [0.0, 2.0525, 2.0525]], "atoms_A": [["Ag", -2.046, 3.822, 22.544]]}}, "run_times": ["r²SCAN relaxation between two leads, in our DFT code (161 atoms): 491 s on 32 vCPUs (AMD EPYC 9755).", "r²SCAN transmission in our DFT code (241 atoms): 476 s on one H100.", "PBEsol transmission in our DFT code (241 atoms): 389 s on one H100.", "LAK transmission in our DFT code (241 atoms): 1,011 s on one H100."]}